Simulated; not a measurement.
{"formula": "C9H10ClCuNO3P", "space_group": "P-1", "property": "relaxed structure and formation energy", "method": {"name": "r²SCAN+rVV10", "program": "dft", "known_error": "On molecular and organic crystals with hydrogen in our tests, none with a Hubbard U, it put 14 formation energies 0.1 eV per atom below their measured enthalpies, and made volumes 5% too small, on average. Its competing phases and elements may have used any of our builds. Put on one zero, their energies agreed within 0.13 meV per atom in nine of ten, but about one magnetic run in fifty ended in another state."}, "notes": ["The hull is built from a list of measured and predicted phases of these elements, in the same method. Most of those were relaxed by a learned potential and then loosely by DFT, which in a few left the potential's cell as it was.", "In our tests the cohesive energies of 22 transition metals missed by 0.4 eV per atom on average, and a compound carries its elements' errors in proportion.", "The formation energy leaves out zero-point energy, which matters with so much hydrogen.", "The cohesive energy is relative to free atoms, and not to free molecules.", "An organic compound can lie far above the hull and still keep, since its bonds change only over high barriers.", "The groups are judged by their atoms' distances, and leave out bonds to metals.", "A label such as H1 counts that element's sites, in the structure's order.", "Our list of phases has no other structure of this formula, so none was compared.", "r²SCAN binds monovalent Cu in halides too weakly against divalent Cu and the metal, by 0.3 to 0.5 eV for each Cu atom in our tests against measurement. So it makes the real CuCl, CuBr and CuI unstable, and halides with less Cu too stable.", "r²SCAN+rVV10 puts Cu's and Ag's filled d levels too high, so such a compound's gap is typically 0.6 to 1.1 eV too narrow, and can close."], "structure": {"cell": {"a": 7.13, "b": 7.289, "c": 11.796, "alpha": 78.41, "beta": 86.89, "gamma": 68.19}, "sites": [["N", "2i", 0.0793, 0.2399, 0.4955], ["H", "2i", 0.1144, 0.4821, 0.7389], ["H", "2i", 0.1215, 0.6969, 0.3003], ["H", "2i", 0.1225, 0.8901, 0.8833], ["H", "2i", 0.1351, 0.2511, 0.049], ["H", "2i", 0.2182, 0.4448, 0.2754], ["H", "2i", 0.2345, 0.6618, 0.705], ["H", "2i", 0.2831, -0.0152, 0.3287], ["H", "2i", 0.3147, 0.448, 0.6381], ["H", "2i", 0.3582, 0.5213, 0.3645], ["H", "2i", 0.3446, 0.3519, 0.903], ["Cu", "2i", 0.3102, 0.0645, 0.59], ["C", "2i", 0.0398, 0.6711, 0.5775], ["C", "2i", 0.1842, 0.5591, 0.6705], ["C", "2i", 0.2578, 0.5692, 0.2895], ["C", "2i", 0.2625, 0.704, 0.0925], ["C", "2i", 0.282, 0.8634, 0.8901], ["C", "2i", 0.292, 0.216, 0.0712], ["C", "2i", 0.3595, 0.112, 0.1829], ["C", "2i", 0.3821, 0.7654, 0.9957], ["C", "2i", 0.4129, 0.2731, 0.9872], ["P", "2i", 0.3902, 0.9549, 0.7696], ["O", "2i", 0.0871, 0.7223, 0.0841], ["O", "2i", 0.2213, 0.0667, 0.2531], ["O", "2i", 0.3689, 0.6267, 0.1926], ["Cl", "2i", 0.4283, 0.8028, 0.4796]], "relaxed_in": "r²SCAN+rVV10", "before_relaxation": {"source": "a measured one from the Crystallography Open Database", "space_group": "P-1", "cell": {"a": 7.374, "b": 7.527, "c": 11.82, "alpha": 78.77, "beta": 87.89, "gamma": 67.56}, "sites": [["N", "2i", 0.0785, 0.2376, 0.4951], ["H", "2i", 0.1378, 0.4828, 0.724], ["H", "2i", 0.1413, 0.6925, 0.2989], ["H", "2i", 0.1504, 0.8789, 0.8797], ["H", "2i", 0.1703, 0.2493, 0.0414], ["H", "2i", 0.1965, 0.4824, 0.2656], ["H", "2i", 0.2224, 0.6527, 0.7035], ["H", "2i", 0.2836, 0.0088, 0.3084], ["H", "2i", 0.3061, 0.4776, 0.6338], ["H", "2i", 0.3357, 0.5126, 0.3546], ["H", "2i", 0.366, 0.3393, 0.908], ["Cu", "2i", 0.3194, 0.0587, 0.5871], ["C", "2i", 0.0395, 0.6755, 0.575], ["C", "2i", 0.1886, 0.563, 0.6665], ["C", "2i", 0.2496, 0.5744, 0.285], ["C", "2i", 0.2588, 0.7081, 0.0891], ["C", "2i", 0.2843, 0.8605, 0.8885], ["C", "2i", 0.3031, 0.2175, 0.0639], ["C", "2i", 0.367, 0.1183, 0.1767], ["C", "2i", 0.3795, 0.7656, 0.9955], ["C", "2i", 0.4221, 0.2721, 0.9829], ["P", "2i", 0.3931, 0.9467, 0.771], ["O", "2i", 0.0901, 0.7313, 0.0764], ["O", "2i", 0.2306, 0.0766, 0.2443], ["O", "2i", 0.3608, 0.6272, 0.19], ["Cl", "2i", 0.4332, 0.8059, 0.4743]]}}, "values": {"formation_energy_eV_per_atom": -0.284, "energy_above_hull_meV_per_atom": 311, "cohesive_energy_eV_per_atom": 4.71, "band_gap_eV": 2.48, "gap_is_direct": true, "least_direct_gap_eV": 2.48, "density_g_per_cm3": 1.85, "volume_Å3_per_atom": 10.72, "magnetic_order": "none", "covalent_groups_of_non_metals_per_formula_unit": {"C2H3N": 1, "C7H7O3P": 1}, "dimensions_of_bonding": 0, "is_polar": false, "nearest_neighbours_Å": {"H–O": 0.99, "H–C": 1.08, "N–C": 1.15, "C–O": 1.22, "C–C": 1.38, "C–P": 1.72, "N–Cu": 1.91, "H–Cl": 2.06}, "neighbours": {"N": "1 C at 1.15 Å and 1 Cu at 1.91 Å (C–N–Cu 167°)", "H1, H2, H3, H4, H5, H6, H8, H9 and H10": "1 C at 1.08 to 1.09 Å", "H7": "1 O at 0.99 Å, facing 1 Cl at 2.06 Å (O–H···Cl 176°)", "Cu": "1 N at 1.91 Å, 1 P at 2.14 Å (N–Cu–P 139°) and 2 Cl at 2.39 and 2.44 Å [CuNPCl₂, with angles of 93 to 139°]", "C1": "1 N at 1.15 Å and 1 C at 1.44 Å (N–C–C 178°)", "C2": "3 H at 1.09 Å and 1 C at 1.44 Å", "C3": "3 H (1 at 1.08 and 2 at 1.09 Å) and 1 O at 1.44 Å", "C4": "2 O at 1.22 and 1.34 Å (123° apart) and 1 C at 1.48 Å", "C5": "1 H at 1.09 Å, 1 C at 1.39 Å and 1 P at 1.72 Å (C–C–P 125°)", "C6 and C9": "1 H at 1.08 to 1.09 Å and 2 C at 1.38 to 1.40 Å (C–C–C 124°)", "C7": "1 O at 1.34 Å, 1 C at 1.39 Å (O–C–C 116°) and 1 P at 1.76 Å", "C8": "3 C (1 at 1.39, 1 at 1.40 and 1 at 1.48 Å)", "P": "2 C at 1.72 and 1.76 Å (103° apart) and 1 Cu at 2.14 Å", "O1": "1 C at 1.22 Å", "O2": "1 H at 0.99 Å and 1 C at 1.34 Å", "O3": "2 C at 1.34 and 1.44 Å (115° apart)", "Cl": "1 H at 2.06 Å (bonded to another atom) and 2 Cu at 2.39 and 2.44 Å (Cu–Cl–Cu 87°)"}, "shortest_distances_of_other_pairs_Å": {"Cu–Cu": 3.32}, "lowest_mixture_of_other_formulas": [{"formula": "CH5PO3", "space_group": "P2_1/c", "share_of_atoms": 0.385, "formation_energy_eV_per_atom": -1.091, "structure_is_from": "the Materials Project"}, {"formula": "C", "share_of_atoms": 0.298}, {"formula": "NH4Cl", "space_group": "P-43m", "share_of_atoms": 0.231, "formation_energy_eV_per_atom": -0.706, "structure_is_from": "the Materials Project"}, {"formula": "CH4", "space_group": "I-43m", "share_of_atoms": 0.048, "formation_energy_eV_per_atom": -0.258, "structure_is_from": "the Materials Project"}, {"formula": "Cu", "share_of_atoms": 0.038}], "energy_above_that_mixture_meV_per_atom": 311}, "measured": ["Measured at 150 K: a = 7.374 Å, b = 7.527 Å, c = 11.820 Å, α = 78.77°, β = 87.89° and γ = 67.56° (Gruetzmacher et al., Chemical Science, 2019; COD 1550498). The relaxed volume is 6.2% smaller. In the measured cell, the relaxed fractional coordinates put every atom but H within 0.15 Å of its measured place, and every H within 0.28 Å. A measured place of H is often rough, above all where it was found with X-rays, which hardly see H and put it too near the atom that it is bonded to."], "notes_on_the_results": {"notes": ["DFT reaches this structure both by itself and after a learned potential has taken the relaxation's first steps. No distortion of lower symmetry was looked for, except any that an order of spins or orbitals brings, so the crystal may be unstable against one.", "Its volume ends 6% smaller than in the measured structure from which it began. The calculation leaves out thermal and zero-point expansion.", "Through its 1 N and 2 Cl, Cu shares an edge with 1 Cu. That count leaves out C, P and O.", "The strongest bonds, judged by their lengths, form separate Cu₂C₁₈P₂O₆N₂H₂₀Cl₂ groups, and the shortest contact between those is H–O at 2.22 Å. Between atoms other than H it is C–O at 3.19 Å.", "The formation energy is relative to N₂ molecules, H₂ molecules, fcc Cu, graphite, black P (measured enthalpies usually start from red P or else from white P, which lies higher), O₂ molecules and Cl₂ molecules.", "No moments survive from a start with parallel spins.", "The band gap is direct, at the zone-boundary point k = (0, 0.5, 0.5). Here k is in the reciprocal axes of the conventional cell."]}, "run_times": {"relaxation_and_ground_state": ["The learned potential PET-MAD, first guess at the structure, which DFT may not use (52 atoms): 19 s on 4 vCPUs (Intel Xeon).", "r²SCAN+rVV10 single point, 2 runs (52 atoms, 18 k-points, spin-polarised): 21 to 23 s each on 16 vCPUs (Intel Xeon).", "r²SCAN+rVV10 relaxation, 4 runs (52 atoms): from 13 s (18 k-points, 2 steps) to 68 s (80 k-points, 2 steps) on 16 vCPUs (Intel Xeon), summing to 2.9 min.", "r²SCAN+rVV10 single point with band energies, 3 runs (52 atoms, 18 k-points): from 10 s (bands at 15 k-points) to 35 s (bands at 90 k-points) on 16 vCPUs (Intel Xeon), summing to 70 s.", "Together these used 78 vCPU-minutes."]}}